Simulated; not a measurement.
{"formula": "Mn7GeN2", "space_group": "P4/mmm", "property": "Bader charges", "method": {"name": "r²SCAN, with Bader's analysis of the density", "program": "our DFT code", "known_error": "In our tests on over 100 crystals, our DFT code's and VASP's mean charges of an element differed by 0.01 e in the median, and by about 0.3 e at most, in perchlorates, where our DFT code's match a calculation with all the electrons."}, "notes": ["Sites are numbered by element in the order of the structure's list, and are given only where an element's atoms differ by 0.05 e or more.", "A Bader charge is not an oxidation state: in a salt it's usually smaller, and in an alloy it also counts how the atoms share the space.", "Our own script averages the atoms' charges, and gives any maximum of the density on a bond between two like atoms of a non-metal or metalloid to those atoms.", "Electrons between the atoms, as in an electride, count as an atom's unless the density has a maximum there.", "The remaining notes are on the crystal's structure and ground state.", "r²SCAN can give a metal moments that are too large, or that the real one lacks, and can choose the wrong order.", "r²SCAN's large moments on Mn made several metals' volumes over 5% too large in our tests."], "structure": {"cell": {"a": 3.988, "c": 7.952}, "sites": [["Mn", "1a", 0, 0, 0], ["Mn", "1b", 0, 0, 0.5], ["Mn", "1c", 0.5, 0.5, 0], ["Mn", "4i", 0, 0.5, 0.2456], ["Ge", "1d", 0.5, 0.5, 0.5], ["N", "2g", 0, 0, 0.2467]], "relaxed_in": "r²SCAN", "starting_structure": "a calculated one, made by putting other elements into a structure from the Materials Project or the Crystallography Open Database and relaxing it with the learned potential PET-OMat"}, "values": {"mean_charges_e": {"Mn": 0.61, "Ge": -0.96, "N": -1.66}, "charges_of_unlike_sites_e": {"Mn1": 0.58, "Mn2": 0.87, "Mn3": 0.05, "Mn4": 0.69}, "mean_basin_volumes_Å3": {"Mn": 12.3, "Ge": 21.1, "N": 9.8}}, "ground_state": {"method": "r²SCAN", "program": "our DFT code", "energy_above_hull_meV_per_atom": 20, "magnetic_order": "ferrimagnetic"}, "run_times": {"this_property": ["Our DFT code, r²SCAN single point with Bader charges (10 atoms, 810 k-points, spin-polarised): 29 s on 16 vCPUs (AMD EPYC)."]}}